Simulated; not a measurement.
{"formula": "C30H39N3O7", "space_group": "P1", "property": "spin–orbit splittings at the band edges", "method": {"name": "r²SCAN with spin–orbit coupling", "program": "dft", "known_error": "In our tests on 11 semiconductors with no atom heavier than tellurium, r²SCAN's split-off energies were typically 5% under the measured ones (in Carrier and Wei, arXiv:cond-mat/0403409), while its gaps are usually too narrow, and its spin splittings have had only one test against measurement (Sakano et al., arXiv:1205.3005)."}, "notes": ["The bands, and so the gap, were made self-consistent with spin–orbit coupling, with no atom moved.", "Coordinates of k are in the reciprocal axes of the conventional cell.", "The remaining notes are on the crystal's structure and ground state.", "In a crystal of molecules, the gap in r²SCAN+rVV10 was typically 35 to 45% narrower than by G₀W₀ in our tests."], "values": {"r²SCAN_gap_without_the_coupling_eV": 4.28, "r²SCAN_gap_with_the_coupling_eV": 4.28, "valence_top_at": "zone-boundary point k = (0, 0.5, 0)", "conduction_bottom_at": "zone-boundary point k = (0.5, −0.5, 0.5)", "valence_spin_splitting_meV": 0, "valence_spin_splitting_coefficient_α_eV_Å": "under 0.05", "conduction_spin_splitting_meV": 0, "conduction_spin_splitting_coefficient_α_eV_Å": "under 0.05"}, "structure": {"cell": {"a": 6.19, "b": 9.501, "c": 13.078, "alpha": 108.15, "beta": 93.72, "gamma": 105.88}, "sites": [["C", "1a", 0, 0, 0], ["C", "1a", -0.0022, 0.2101, 0.4821], ["C", "1a", 0.0116, 0.1353, 0.1051], ["C", "1a", 0.0273, 0.1759, 0.2974], ["C", "1a", 0.0619, 0.6381, 0.6927], ["C", "1a", 0.1133, 0.0618, 0.9157], ["C", "1a", 0.1123, 0.6107, 0.7886], ["C", "1a", 0.1392, 0.6395, 0.5063], ["C", "1a", 0.1967, 0.6154, 0.6116], ["C", "1a", 0.2974, 0.5596, 0.8048], ["C", "1a", 0.3548, 0.9486, 0.2828], ["C", "1a", 0.385, 0.5665, 0.6289], ["C", "1a", 0.4343, 0.5385, 0.7245], ["C", "1a", 0.5011, 0.59, 0.2624], ["C", "1a", 0.5065, 0.7394, 0.2411], ["C", "1a", 0.5122, 0.1394, 0.6403], ["C", "1a", 0.5418, 0.0187, 0.6727], ["C", "1a", 0.581, 0.6212, 0.3822], ["C", "1a", 0.6239, 0.4665, 0.096], ["C", "1a", 0.6599, 0.2004, 0.5781], ["C", "1a", 0.7264, 0.3597, 0.9113], ["C", "1a", 0.7206, 0.9603, 0.6437], ["C", "1a", 0.7594, 0.8902, 0.9506], ["C", "1a", 0.8211, 0.4454, 0.0324], ["C", "1a", 0.8336, 0.644, 0.3907], ["C", "1a", 0.8393, 0.1423, 0.5482], ["C", "1a", 0.8531, 0.2272, 0.0873], ["C", "1a", 0.8529, 0.5279, 0.2825], ["C", "1a", 0.869, 0.0223, 0.5821], ["C", "1a", 0.9781, 0.6103, 0.0518], ["H", "1a", 0.0155, 0.5645, 0.2564], ["H", "1a", 0.0164, 0.125, 0.8851], ["H", "1a", 0.0336, 0.6761, 0.1385], ["H", "1a", 0.0047, 0.6286, 0.8504], ["H", "1a", 0.123, 0.3886, 0.063], ["H", "1a", 0.1025, 0.9352, 0.0254], ["H", "1a", 0.1283, 0.6047, 1.0132], ["H", "1a", 0.121, 0.9644, 0.846], ["H", "1a", 0.1735, 0.2171, 0.5071], ["H", "1a", 0.1876, 0.2121, 0.1291], ["H", "1a", 0.1876, 0.5573, 0.4398], ["H", "1a", 0.2171, 0.9754, 0.3242], ["H", "1a", 0.2325, 0.7586, 0.5105], ["H", "1a", 0.2861, 0.1395, 0.9502], ["H", "1a", 0.3359, 0.5365, 0.8791], ["H", "1a", 0.3278, 0.5095, 0.2359], ["H", "1a", 0.3206, 0.9352, 0.1969], ["H", "1a", 0.3764, 0.1877, 0.6652], ["H", "1a", 0.4274, 0.9709, 0.7215], ["H", "1a", 0.4919, 0.5478, 0.5667], ["H", "1a", 0.5172, 0.038, 0.3211], ["H", "1a", 0.5017, 0.5163, 0.4005], ["H", "1a", 0.5798, 0.4989, 0.7358], ["H", "1a", 0.5419, 0.7199, 0.4371], ["H", "1a", 0.6174, 0.2421, 0.8984], ["H", "1a", 0.6258, 0.4197, 0.8802], ["H", "1a", 0.6387, 0.2955, 0.5532], ["H", "1a", 0.6544, 0.9489, 0.9202], ["H", "1a", 0.671, 0.8432, 0.008], ["H", "1a", 0.7445, 0.867, 0.6695], ["H", "1a", 0.7665, 0.7921, 0.8813], ["H", "1a", 0.8673, 0.3524, 0.8659], ["H", "1a", 0.829, 0.4136, 0.2906], ["H", "1a", 0.8171, 0.983, 0.1803], ["H", "1a", 0.8862, 0.6726, 0.0179], ["H", "1a", 0.9304, 0.7631, 0.3966], ["H", "1a", 0.9144, 0.6748, 0.6796], ["H", "1a", 1.0102, 0.978, 0.5608], ["H", "1a", 0.9932, 0.3265, 0.4894], ["O", "1a", 0.1694, 0.3048, 0.3266], ["O", "1a", 0.3607, 0.803, 0.2939], ["O", "1a", 0.4391, 0.4539, 0.0461], ["O", "1a", 0.648, 0.1823, 0.0901], ["O", "1a", 0.6277, 0.7947, 0.1855], ["O", "1a", 0.9016, 0.6149, 0.4851], ["O", "1a", 0.9265, 0.111, 0.3685], ["N", "1a", 0.6642, 0.5227, 0.2063], ["N", "1a", 0.9543, 0.3604, 0.0698], ["N", "1a", 0.9534, 0.0788, 0.1938]], "relaxed_in": "r²SCAN+rVV10", "starting_structure": "a measured one from the Crystallography Open Database"}, "ground_state": {"method": "r²SCAN+rVV10", "program": "dft", "energy_above_hull_meV_per_atom": 157, "magnetic_order": "none"}, "notes_on_the_results": {"notes": ["Without the coupling, neither edge is a threefold level that lies clear of the other bands, so no split-off energy is given.", "Spins at the valence edge: the band's two branches lie within 1 meV of each other. Near the zone-boundary point k = (0, 0.5, 0) they have no splitting that is linear in k, or one with a coefficient under 0.05 eV Å.", "Spins at the conduction edge: the band's two branches lie within 1 meV of each other. Near the zone-boundary point k = (0.5, −0.5, 0.5) they have no splitting that is linear in k, or one with a coefficient under 0.05 eV Å.", "The remaining notes are on the crystal's structure and ground state.", "Its volume ends 6% smaller than in the measured structure from which it began. The calculation leaves out thermal and zero-point expansion."]}, "run_times": {"this_property": ["r²SCAN single point, 2 runs (79 atoms): 12 s (18 k-points) and 35 s (72 k-points) on 16 vCPUs (AMD EPYC).", "r²SCAN single point with band energies, 2 runs (79 atoms, 18 k-points): 51 s (bands at 73 k-points) and 70 s (bands at 110 k-points) on 16 vCPUs (AMD EPYC).", "r²SCAN+SOC single point with band energies (79 atoms, 18 k-points, with a search for the band edges over many further k-points): 2.3 min on 16 vCPUs (AMD EPYC).", "Together these used 82 vCPU-minutes."]}}